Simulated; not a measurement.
{"material": "amorphous Hf₅₉Al₃₄Ti₇ oxide", "nominal_atomic_percent": {"Al": 12.01, "Hf": 20.85, "O": 64.66, "Ti": 2.47}, "how_its_cells_were_made": "The learned potential PET-MAD-S 1.6 cooled 6 melts of about 100 atoms (starting temperature 4100 to 4400 K) at 90 to 98 K/ps, with its pressure corrected to DFT's, to 45% of their starting temperature, and then to 300 K in a few ps. VASP, in r²SCAN+rVV10 without spin, then relaxed each glass's atoms and volume at 0 K. Springs kept the hot anions from pairing. So fast a quench leaves more disorder than a real glass has, and the composition may really crystallise or unmix.", "cells": 6, "density": {"method": "The volume that VASP's r²SCAN+rVV10 gave after the learned potential's quench.", "known_error": "It was 4% from the measured density (root mean square) in 45 oxide glasses and dense films.", "g_per_cm3": 7.35}, "thermal_conductivity": {"method": "Calculated by the harmonic theory of Allen and Feldman, in r²SCAN+rVV10 without spin, by our plane-wave PAW DFT code. That relaxed each cell's atoms again at its volume, to 0.003 eV/Å, and found its force constants by perturbation theory, at 500 eV and Γ. They were interpolated to 4×4×4 wavevectors, with the long-ranged forces of the Born charges. A mode's diffusivity sums its couplings to the others by the heat flux, and we gave that sum's delta function a Gaussian's standard deviation of 1.2 to 1.3 meV, which is four spacings of the lower half of the modes. The modes have Bose–Einstein statistics, and the structure is frozen at every temperature. Anharmonicity, the long free paths of sound waves, any electrons' heat and a film's interfaces are left out.", "known_error": "It usually reads low, and it failed its check on films. For about 55 bulk oxide glasses at room temperature, it gave a median 0.8 of the measured value, and 0.65 to 1.1 for eight in ten. About a quarter of those were measured as diffusivities, which we multiplied by our own heat capacities. For 19 oxide and nitride films the median was 0.8 too, but that range was 0.5 to 1.6, and it predicted the changes between one laboratory's films no better than assuming none. In–Zn and In–Ga–Zn oxides read 0.45 to 0.75, and no oxide of Hf or Zr could be checked. Other temperatures are nearly unchecked, and the cold values can be much lower still, as Si₃N₄'s was at 100 K.", "numerical_tests": "In tests on three to fourteen oxide cells each, other k-points, a higher cutoff or HSE06 moved the value at 300 K by under 2%. Twice the atoms moved Al₂O₃'s by 2%, and SiO₂'s by −1 ± 8%. VASP's force constants, with our own sum, agreed within 3% in two cells.", "cautions": ["Some of these results are doubtful; see the notes after them."], "at_300_k_w_per_m_k": 0.877, "its_standard_error_over_the_cells": 0.01, "by_cell_at_300_k_w_per_m_k": {"1": 0.855, "2": 0.851, "3": 0.927, "4": 0.879, "5": 0.889, "6": 0.863}, "thermal_diffusivity_at_300_k_mm2_per_s": 0.346, "by_temperature_w_per_m_k": {"100 K": 0.385, "150 K": 0.558, "200 K": 0.696, "250 K": 0.801, "300 K": 0.877, "400 K": 0.976, "500 K": 1.03, "600 K": 1.07}, "notes_on_the_results": {"cautions": ["In cell 1, some interpolated modes away from Γ are imaginary, and are left out."]}}, "minimum_thermal_conductivity": {"method": "Cahill and Pohl's formula, for comparison, with the speeds of sound from Voigt's averages of VASP's r²SCAN+rVV10 elastic constants. For those a learned potential proposed how the ions follow a strain.", "known_error": "For about 75 oxides and nitrides, the value at 300 K was a median 1.0 times the measured one, and 0.7 to 1.6 for eight in ten. Such cells' Young's moduli average about a fifth under the measured ones, so the speeds are probably a tenth low.", "longitudinal_and_transverse_speeds_km_per_s": [5.31, 2.76], "at_300_k_w_per_m_k": 1.0, "at_high_temperature_w_per_m_k": 1.2}, "thermodynamics": {"method": "Our harmonic sums over the same r²SCAN+rVV10 modes of our DFT code, at constant volume.", "known_error": "They weren't checked against measurements. They leave out anharmonicity, expansion, the glass transition and the configurational entropy.", "heat_capacity_j_per_g_k": {"100 K": 0.131, "150 K": 0.203, "200 K": 0.263, "250 K": 0.31, "300 K": 0.345, "400 K": 0.392, "500 K": 0.419, "600 K": 0.436}, "vibrational_entropy_at_300_k_j_per_k_and_mole_of_atoms": 17.9, "zero_point_energy_mev_per_atom": 75.3}, "vibrations": {"method": "Our sums over the same harmonic r²SCAN+rVV10 modes and Allen–Feldman diffusivities of our DFT code, with the cells pooled. A participation ratio is 1 where all atoms share a mode's energy equally.", "known_error": "They weren't checked against measurements. In four cells of various glasses, VASP's wavenumbers agreed within about 5 cm⁻¹ (root mean square). So small a cell describes the lowest band poorly, and overstates a localised mode's participation ratio.", "columns": ["per cent of the modes", "their mean diffusivity in mm²/s", "per cent of the conductivity at 300 K", "their mean participation ratio at Γ", "per cent of the infrared intensity at Γ, by the Born charges of every cell"], "by_wavenumber_per_cm": {"0 to 50": [1.3, 1.008, 5.2, 0.13, 0.1], "50 to 100": [6.4, 0.49, 12.4, 0.19, 0.6], "100 to 150": [8.3, 0.368, 12.0, 0.22, 1.3], "150 to 200": [7.7, 0.325, 9.5, 0.32, 3.0], "200 to 250": [7.3, 0.306, 8.1, 0.39, 5.2], "250 to 300": [7.3, 0.322, 8.2, 0.4, 8.5], "300 to 350": [7.1, 0.338, 7.9, 0.4, 8.9], "350 to 400": [7.1, 0.334, 7.3, 0.39, 9.9], "400 to 450": [6.7, 0.328, 6.3, 0.38, 9.5], "450 to 500": [6.7, 0.321, 5.7, 0.36, 10.0], "500 to 550": [6.4, 0.301, 4.7, 0.34, 9.2], "550 to 600": [5.6, 0.281, 3.5, 0.32, 9.6], "600 to 650": [4.5, 0.295, 2.7, 0.31, 6.1], "650 to 700": [4.1, 0.289, 2.1, 0.27, 4.7], "700 to 750": [4.0, 0.272, 1.7, 0.25, 4.9], "750 to 800": [4.0, 0.25, 1.4, 0.22, 3.2], "800 to 850": [2.9, 0.232, 0.8, 0.16, 2.7], "850 to 900": [1.8, 0.165, 0.3, 0.1, 1.8], "900 to 950": [0.6, 0.094, 0.1, 0.06, 0.6], "950 to 1000": [0.2, 0.03, 0.0, 0.03, 0.3]}}, "dielectric_response": {"method": "Perturbation theory in r²SCAN+rVV10 by our DFT code, on a shifted 2×2×2 mesh, with the ions' part from the harmonic modes at Γ. One soft mode can dominate that part in a cell, so these are medians over every cell.", "known_error": "These weren't themselves checked against measurements. In 356 oxide cells both constants were a median 2% above those of a method in VASP, whose static constant erred by about 25% against measured oxides. That one was 1.6 to 1.8 times too high for five of nine films with much La or Zr, and only 0.4 to 0.6 of the four highest measured constants, those of Nb₂O₅, SrTa₂O₆, LaLuO₃ and a bismuth borate.", "electronic_dielectric_constant": 4.0, "static_dielectric_constant": 16.3, "mean_born_charges_e": {"Al": 3.0, "Hf": 4.89, "O": -2.3, "Ti": 4.56}}, "run_times": ["r²SCAN+rVV10 relaxation, perturbation theory with a field and Allen–Feldman sums in our DFT code, 6 runs (99 to 102 atoms): 567 to 747 s each on 16 vCPUs (AMD EPYC)."]}